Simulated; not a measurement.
{"formula": "AlV3O9", "space_group": "C2/c", "property": "electronic permittivity and Born charges", "method": {"name": "HSE06 perturbation theory, with the ions held, on the structure from r²SCAN", "program": "dft", "known_error": "In our tests of HSE06 on 19 crystals without moments, the electronic permittivity was typically 2% from the measured one, and at worst 35% too low."}, "notes": ["The indices and the reflectance, at normal incidence, hold well below the gap and above the vibrations, and the polarisability is by Clausius and Mossotti's relation. A single permittivity is a mean over directions, and the single index and the reflectance follow from the mean electronic permittivity. The principal indices are listed lowest first, and the birefringence is their spread.", "Tensors have x along a and y in the plane of a and b, and a Born tensor is that of the atom at its site's listed position, with a row for each direction of the field. An element's sites are numbered in the structure's order.", "The structure's stability wasn't tested in HSE06.", "The remaining notes are on the crystal's structure and ground state.", "In our tests on thirteen oxides of pentavalent V, the gap in r²SCAN was from 13% narrower than the measured one to 30% wider, and more often wider."], "structure": {"cell": {"a": 13.834, "b": 6.854, "c": 9.838, "beta": 125.85}, "sites": [["Al", "4c", 0.25, 0.25, 0], ["V", "4e", 0, 0.4858, 0.25], ["V", "8f", 0.1248, 0.1031, 0.1823], ["O", "4a", 0, 0, 0], ["O", "8f", 0.0734, 0.3337, 0.1939], ["O", "8f", 0.1033, 0.3762, 0.9076], ["O", "8f", 0.1693, 0.0355, 0.8476], ["O", "8f", 0.2333, 0.1294, 0.1586]], "relaxed_in": "r²SCAN", "starting_structure": "a calculated one from the Alexandria database"}, "values": {"electronic_permittivity": 3.49, "refractive_index": 1.87, "principal_refractive_indices": [1.852, 1.865, 1.89], "birefringence": 0.038, "reflectance_below_the_gap": 0.092, "electronic_polarisability_Å3_per_formula_unit": 20.5, "electronic_permittivity_tensor": [[3.47, 0, 0.01], [0, 3.57, 0], [0.01, 0, 3.43]], "born_charges_e": [{"site": "Al", "mean": 4.62, "tensor": [[4.71, 0.61, -1.14], [-1.07, 4.64, -0.21], [1.29, 0.7, 4.52]]}, {"site": "V1", "mean": 4.6, "tensor": [[4.98, 0, 0.25], [0, 5.13, 0], [-0.5, 0, 3.69]]}, {"site": "V2", "mean": 4.53, "tensor": [[4.21, -0.88, 0.25], [0.31, 4.61, 0.23], [-0.16, 0.59, 4.76]]}, {"site": "O1", "mean": -2.4, "tensor": [[-1.09, -0.5, -1.27], [-0.97, -1.68, -2.14], [-1.75, -1.9, -4.45]]}, {"site": "O2", "mean": -2.33, "tensor": [[-2.7, 2.47, 0.53], [2.28, -3.54, -0.54], [0.92, -1.08, -0.75]]}, {"site": "O3", "mean": -1.93, "tensor": [[-1.58, 0.58, -0.65], [0.91, -2.03, 1.53], [-0.83, 1.04, -2.17]]}, {"site": "O4", "mean": -1.82, "tensor": [[-0.88, -0.08, 0.19], [0.34, -1.95, -1.2], [0.19, -1.46, -2.64]]}, {"site": "O5", "mean": -1.86, "tensor": [[-3.35, -0.54, 0.77], [-0.44, -1.13, 0.15], [0.37, -0.02, -1.1]]}]}, "ground_state": {"method": "r²SCAN", "program": "dft", "energy_above_hull_meV_per_atom": 5, "magnetic_order": "none"}, "run_times": {"this_property": ["HSE06 single point (26 atoms, 16 k-points): 25 s on 16 vCPUs (AMD EPYC).", "HSE06 DFPT permittivity and Born charges with their ground state (26 atoms, 16 k-points): 9.8 min on 32 vCPUs (AMD EPYC).", "Together these used 5.4 vCPU-hours."]}}